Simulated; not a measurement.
{"material": "Ir(111) on V-ended VB₂(0001) (aluminium diboride structure)", "family": "metal films on borides", "design": {"metal": "Ir(111)", "substrate": "VB2(0001):V"}, "interface": "Ir(111) on V-ended VB₂(0001) (aluminium diboride structure)", "metal_structure": "fcc", "model": "A clean film on a clean face, at 0 K. It is strained to a common cell with at least six of its atoms to a layer, and never to a smaller one or a multiple of that, even where the two lattices match, so it usually meets the face at many different sites. The work of adhesion is the work to part them, or twice the metal's surface energy if that is less. The contact angle follows from it by the Young–Dupré equation.", "method": "r²SCAN+rVV10 with PAW at 450 eV, in the DFT code. The learned potential PET-MAD searched for the face's reconstruction and the film's placing, and DFT relaxed the lowest that it found, with the ceramic's lower half held and the film's outer layers rigid. There is no dipole correction. Each material's crystal and surface energy, and an insulator's band edges, were calculated once beforehand, and aren't among this design's timed runs.", "check_against_measurements": {"summary": "The work of adhesion was compared with published wetting, mostly read at second hand (Samsonov 1973, Passerone 2006 and 2007, and others). Nearly all is of liquid drops, whose works were divided by 0.78, the median ratio of the liquids' measured tensions to the calculated surface energies. On 18 pairs, changes were 1.21 J/m² off, against 1.36 for predicting none. All 18 were calculated to wet fully, though 13 were measured at over 90°, perhaps on oxidised faces. Each value is then twice the metal's surface energy, whatever the substrate. With one disputed pair, Cu on TiB₂, the method is no better than predicting no change. The height is unchecked. Those pairs are all on TiB₂, ZrB₂ and HfB₂, so the other borides are unchecked, as are films of Sb, Bi and compounds.", "properties": {"work of adhesion": {"bar": "missed, with an error in a change of 1.21 J/m² where at most 0.45 was allowed, and 55% of signs right where 80% were needed", "least_change_taken_as_resolved": "1.3 J/m²"}}}, "known_limit": "The work to part is the strained film's, while the metal's surface energy is the unstrained one. The contact angle, the cap on the work of adhesion and any interface energy therefore mix the two, and may be biased where the strain changes the film's area by over 5%, as it does in this cell. The size of that bias wasn't calculated.", "work_of_adhesion_J_per_m2": 5.81, "work_to_part_J_per_m2": 6.22, "work_to_part_before_sides_relax_J_per_m2": 6.61, "work_to_part_by_PET_MAD_J_per_m2": 5.86, "contact_angle_degrees": 0, "metal_surface_energy_J_per_m2": 2.91, "ceramic_surface_energy_mean_of_both_faces_J_per_m2": 3.79, "first_layer_above_highest_ceramic_atom_angstrom": 2.15, "first_layer_to_nearest_ceramic_atom": {"Ir–B": {"least_angstrom": 3.55, "mean_angstrom": 3.69}, "Ir–V": {"least_angstrom": 2.36, "mean_angstrom": 2.47}}, "area_angstrom2": 54.0, "film_principal_strains": [-0.0296, -0.0296], "angle_as_laid_between_film_shortest_in_plane_bond_and_face_shortest_repeat_degrees": 19.1, "k_mesh": [4, 4, 1], "structure_relaxed_by_PET_MAD": {"cell_angstrom": [[-7.459, 2.584, 0.0], [1.492, -7.751, 0.0], [0.0, 0.0, 27.413]], "elements": ["B", "B", "B", "B", "B", "B", "B", "B", "B", "B", "B", "B", "B", "B", "V", "V", "V", "V", "V", "V", "V", "B", "B", "B", "B", "B", "B", "B", "B", "B", "B", "B", "B", "B", "B", "V", "V", "V", "V", "V", "V", "V", "B", "B", "B", "B", "B", "B", "B", "B", "B", "B", "B", "B", "B", "B", "V", "V", "V", "V", "V", "V", "V", "Ir", "Ir", "Ir", "Ir", "Ir", "Ir", "Ir", "Ir", "Ir", "Ir", "Ir", "Ir", "Ir", "Ir", "Ir", "Ir", "Ir", "Ir", "Ir", "Ir", "Ir", "Ir", "Ir", "Ir", "Ir", "Ir", "Ir", "Ir", "Ir", "Ir", "Ir", "Ir", "Ir", "Ir", "Ir", "Ir"], "positions_angstrom": [[-2.983, -3.444, 5.5], [-4.475, -0.861, 5.5], [-5.967, 1.723, 5.5], [0.0, -3.444, 5.5], [-1.492, -0.861, 5.5], [-1.492, -6.028, 5.5], [-5.967, -3.444, 5.5], [-1.492, -4.306, 5.5], [-2.983, -1.722, 5.5], [-4.475, 0.862, 5.5], [-5.967, -1.722, 5.5], [0.0, -1.722, 5.5], [0.0, -6.889, 5.5], [-4.475, -4.306, 5.5], [-2.984, -5.167, 7.028], [-4.475, -2.584, 7.028], [-5.967, 0.0, 7.028], [-0.0, -5.167, 7.028], [-1.492, -2.584, 7.028], [-2.984, 0.0, 7.028], [1.492, -7.751, 7.028], [-2.983, -3.445, 8.507], [-4.475, -0.861, 8.507], [-5.967, 1.722, 8.507], [-0.0, -3.445, 8.507], [-1.492, -0.861, 8.507], [-1.492, -6.029, 8.507], [-5.967, -3.445, 8.507], [-1.492, -4.306, 8.507], [-2.983, -1.722, 8.507], [-4.475, 0.861, 8.507], [-5.967, -1.722, 8.507], [-0.0, -1.722, 8.507], [-0.0, -6.89, 8.507], [-4.475, -4.306, 8.507], [-2.989, -5.165, 10.008], [-4.479, -2.587, 10.005], [-5.964, 0.006, 10.005], [0.001, -5.168, 10.008], [-1.488, -2.584, 10.001], [-2.984, 0.002, 10.003], [0.004, -0.004, 10.002], [-2.991, -3.434, 11.524], [-4.469, -0.856, 11.505], [-5.965, 1.728, 11.592], [0.012, -3.444, 11.552], [-1.492, -0.869, 11.516], [-1.496, -6.025, 11.547], [-5.971, -3.453, 11.564], [-1.488, -4.302, 11.508], [-2.984, -1.724, 11.537], [-4.47, 0.878, 11.56], [-5.972, -1.723, 11.524], [0.009, -1.728, 11.555], [-0.001, -6.89, 11.53], [-4.486, -4.306, 11.58], [-2.94, -5.067, 13.0], [-4.509, -2.529, 12.972], [-5.887, -0.036, 12.994], [-0.028, -5.173, 12.985], [-1.485, -2.616, 12.969], [-2.965, -0.023, 12.965], [-0.08, -0.045, 13.001], [-5.636, -4.913, 15.326], [-6.722, 0.254, 15.228], [-10.667, -3.279, 15.246], [-6.146, -2.337, 15.107], [-11.658, 1.927, 15.058], [-8.128, -4.07, 15.116], [-11.104, -0.661, 15.146], [-9.163, 1.15, 15.103], [-8.672, -1.521, 15.069], [-7.164, -5.21, 17.483], [-8.183, -0.068, 17.477], [-4.683, -6.096, 17.513], [-7.658, -2.633, 17.468], [-5.685, -0.918, 17.463], [-9.637, -4.377, 17.467], [-5.16, -3.477, 17.489], [-10.64, 0.804, 17.434], [-10.135, -1.799, 17.48], [-10.147, 2.239, 19.7], [-9.65, -0.345, 19.7], [-7.661, 1.377, 19.7], [-9.152, -2.929, 19.7], [-7.163, -1.206, 19.7], [-5.174, 0.516, 19.7], [-6.666, -3.79, 19.7], [-4.677, -2.068, 19.7], [-4.18, -4.651, 19.7], [-5.672, -4.938, 21.913], [-6.666, 0.229, 21.913], [-10.644, -3.216, 21.913], [-6.169, -2.355, 21.913], [-11.638, 1.952, 21.913], [-8.158, -4.077, 21.913], [-11.141, -0.632, 21.913], [-9.152, 1.09, 21.913], [-8.655, -1.493, 21.913]]}, "structure_relaxed_by_DFT": {"cell_angstrom": [[-7.459, 2.584, 0.0], [1.492, -7.751, 0.0], [0.0, 0.0, 27.413]], "elements": ["B", "B", "B", "B", "B", "B", "B", "B", "B", "B", "B", "B", "B", "B", "V", "V", "V", "V", "V", "V", "V", "B", "B", "B", "B", "B", "B", "B", "B", "B", "B", "B", "B", "B", "B", "V", "V", "V", "V", "V", "V", "V", "B", "B", "B", "B", "B", "B", "B", "B", "B", "B", "B", "B", "B", "B", "V", "V", "V", "V", "V", "V", "V", "Ir", "Ir", "Ir", "Ir", "Ir", "Ir", "Ir", "Ir", "Ir", "Ir", "Ir", "Ir", "Ir", "Ir", "Ir", "Ir", "Ir", "Ir", "Ir", "Ir", "Ir", "Ir", "Ir", "Ir", "Ir", "Ir", "Ir", "Ir", "Ir", "Ir", "Ir", "Ir", "Ir", "Ir", "Ir", "Ir"], "positions_angstrom": [[-2.983, -3.444, 5.5], [-4.475, -0.861, 5.5], [-5.967, 1.723, 5.5], [0.0, -3.444, 5.5], [-1.492, -0.861, 5.5], [-1.492, -6.028, 5.5], [-5.967, -3.444, 5.5], [-1.492, -4.306, 5.5], [-2.983, -1.722, 5.5], [-4.475, 0.862, 5.5], [-5.967, -1.722, 5.5], [0.0, -1.722, 5.5], [0.0, -6.889, 5.5], [-4.475, -4.306, 5.5], [-2.984, -5.167, 7.028], [-4.475, -2.584, 7.028], [-5.967, 0.0, 7.028], [-0.0, -5.167, 7.028], [-1.492, -2.584, 7.028], [-2.984, 0.0, 7.028], [1.492, -7.751, 7.028], [-2.983, -3.445, 8.507], [-4.475, -0.861, 8.507], [-5.967, 1.722, 8.507], [0.0, -3.445, 8.507], [-1.492, -0.861, 8.507], [-1.492, -6.029, 8.507], [-5.967, -3.445, 8.507], [-1.492, -4.306, 8.507], [-2.983, -1.722, 8.507], [-4.475, 0.861, 8.507], [-5.967, -1.722, 8.507], [0.0, -1.722, 8.507], [0.0, -6.89, 8.507], [-4.475, -4.306, 8.507], [-2.998, -5.165, 10.018], [-4.484, -2.592, 10.012], [-5.964, 0.011, 10.015], [0.0, -5.17, 10.015], [-1.488, -2.587, 10.006], [-2.986, 0.004, 10.008], [0.005, -0.009, 10.014], [-2.995, -3.44, 11.516], [-4.474, -0.857, 11.497], [-5.971, 1.723, 11.596], [0.006, -3.444, 11.546], [-1.499, -0.87, 11.499], [-1.499, -6.027, 11.539], [-5.972, -3.454, 11.555], [-1.492, -4.303, 11.499], [-2.988, -1.727, 11.526], [-4.475, 0.874, 11.559], [-5.972, -1.727, 11.516], [0.001, -1.731, 11.554], [-0.006, -6.89, 11.514], [-4.488, -4.311, 11.58], [-2.933, -5.077, 12.973], [-4.504, -2.519, 12.952], [-5.895, -0.056, 12.97], [-0.029, -5.171, 12.952], [-1.511, -2.616, 12.942], [-2.958, -0.032, 12.941], [-0.102, -0.035, 12.966], [-5.606, -4.908, 15.263], [-6.673, 0.261, 15.225], [-10.629, -3.249, 15.232], [-6.13, -2.324, 15.089], [-11.628, 1.933, 15.025], [-8.105, -4.063, 15.085], [-11.073, -0.634, 15.124], [-9.127, 1.156, 15.069], [-8.64, -1.506, 15.037], [-7.129, -5.197, 17.434], [-8.151, -0.052, 17.428], [-4.651, -6.082, 17.464], [-7.627, -2.625, 17.424], [-5.656, -0.904, 17.424], [-9.606, -4.364, 17.43], [-5.13, -3.471, 17.439], [-10.611, 0.815, 17.411], [-10.106, -1.788, 17.434], [-10.119, 2.252, 19.668], [-9.621, -0.332, 19.668], [-7.632, 1.391, 19.668], [-9.124, -2.915, 19.668], [-7.135, -1.193, 19.668], [-5.146, 0.53, 19.668], [-6.638, -3.777, 19.668], [-4.649, -2.054, 19.668], [-4.152, -4.638, 19.668], [-5.643, -4.925, 21.881], [-6.638, 0.243, 21.881], [-10.616, -3.202, 21.881], [-6.141, -2.341, 21.881], [-11.61, 1.965, 21.881], [-8.13, -4.064, 21.881], [-11.113, -0.619, 21.881], [-9.124, 1.104, 21.881], [-8.627, -1.48, 21.881]]}, "work_of_adhesion_is_capped": "The calculated work to part is larger than the metal's own work of cohesion, so the work of adhesion is the latter. The work to part is the interface's, and a margin of under about 0.1 J/m² doesn't settle which would break first.", "run_times": ["search of a film's placings with PET-MAD (99 atoms): 36 s on 16 vCPUs (Intel Xeon).", "r²SCAN+rVV10 relaxation of a slab, 5 runs (36 to 99 atoms): 22 to 503 s each on 16 vCPUs (AMD EPYC, Intel Xeon)."]}